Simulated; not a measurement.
{"formula": "AgInO2", "space_group": "R-3m", "property": "point defect", "of": {"defect": "interstitial O"}, "method": {"name": "HSE06 supercell at one k-point, with the atoms held where r²SCAN left them after a search in PBEsol, and corrected for its size", "program": "VASP 6.6.1, with our DFT code for the band gap and the permittivities, and pydefect 0.10.1 for the correction", "known_error": "This sort of defect wasn't checked systematically, but donors' levels deeper than 0.1 eV were 0.3 eV from measured ones on average, and anion vacancies' 0.5 eV."}, "notes": ["Charges from +2 to −2 were calculated, in a supercell of 64 atoms whose images lie 9.9 Å apart. There, at one k-point, VASP relaxed 18 defect structures with PBEsol, and then, with r²SCAN, the best at each charge that the defect held. A relaxation stops, often at its first step in the second functional, once it is predicted to gain under 4 meV more in the first or 8 meV in the second, and that gain is counted. One that runs out of steps may have up to 50 meV left. The size correction (after Kumagai and Oba) uses a static permittivity of 7.4 to 9.0 by axis.", "Each charge's spin was chosen in PBEsol, at a k-point that splits degenerate levels, so a higher one may be the true one. Only a few of its possible places were calculated, so a lower one may have been missed. Only the nearest neighbours are listed, so longer bonds may be left out.", "The remaining notes are on the crystal's structure and ground state.", "r²SCAN puts Cu's and Ag's filled d levels too high, so such a compound's gap is typically 0.8 to 1.5 eV too narrow, and can close."], "caution": "Some of these results are doubtful; see the notes after them.", "structure": {"cell": {"a": 3.284, "c": 18.951}, "sites": [["Ag", "3a", 0, 0, 0], ["In", "3b", 0, 0, 0.5], ["O", "6c", 0, 0, 0.11]], "relaxed_in": "r²SCAN", "starting_structure": "a measured one from the Crystallography Open Database"}, "values": {"host_band_gap_eV": 1.62, "stable_charges": [1, 0, -1], "transition_levels": [{"charges": "+1/0", "above_valence_band_eV": 0.38, "below_conduction_band_eV": 1.24}, {"charges": "0/-1", "above_valence_band_eV": 1.57, "below_conduction_band_eV": 0.05}]}, "ground_state": {"method": "r²SCAN", "program": "our DFT code", "energy_above_hull_meV_per_atom": 0, "magnetic_order": "none"}, "notes_on_the_results": {"notes": ["VASP then ran HSE06 on four of the defect's structures and on the perfect cell, with the atoms held. Those are the states that were stable in r²SCAN or might become so, and the hybrid hasn't tested any other charge. The valence-band top is the perfect cell's highest level, moved by r²SCAN's step from its k-point to the true top, and the gap of 1.6 eV is HSE06's by our DFT code.", "As the Fermi level rises through the gap, the defect's charge goes from +1 to 0, then −1. (+1/0) lies 0.38 eV above the valence-band top and 1.24 eV below the conduction-band bottom. (0/−1) lies 1.57 eV above the valence-band top and 0.05 eV below the conduction-band bottom.", "Counting from the valence-band top, the study from r²SCAN's energies, in the same gap, has (+2/+1) at 0.28 eV; (+1/0) at 0.84 eV. Not all of that study's levels are settled.", "At a charge of −1, with one unpaired electron and 48% of the atoms' spin on one O, it has 3 Ag at 2.15 to 2.32 Å and 1 In at 2.26 Å. At a charge of 0, with two unpaired electrons and 40% of the atoms' spin on one O, it has 3 Ag at 2.16 Å and 1 In at 2.45 Å. At a charge of +1, with one unpaired electron and 67% of the atoms' spin on one O and three Ag, it has 3 Ag at 2.07 to 2.20 Å.", "The level (0/−1) lies so near the conduction-band bottom that the charge −1 may not be stable."]}, "run_times": {"this_property": ["Our DFT code, r²SCAN single point (4 atoms, 196 k-points): 3 s on 4 vCPUs (AMD EPYC).", "Our DFT code, HSE06 single point with band energies (4 atoms, 256 k-points, bands at 3 k-points): 82 s on 16 vCPUs (Intel Xeon).", "Our DFT code, r²SCAN single point with band energies (4 atoms, 432 k-points, bands at 4 k-points): 4 s on 4 vCPUs (Intel Xeon).", "Our DFT code, r²SCAN DFPT Γ-point phonons, permittivity and Born charges with their ground state (4 atoms, 256 k-points, 256-point k-mesh for the field's response in a reduced basis): 5.4 min on 4 vCPUs (Intel Xeon).", "pydefect, finite-size charge corrections, 19 runs: 2 to 3 s each on 4 vCPUs (AMD EPYC), summing to 49 s.", "Its runs, timed or not, include those on the perfect crystal, and the semilocal search for the defect's structures."]}}